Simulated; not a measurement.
{"formula": "YSc2PdO", "space_group": "P4/mmm", "property": "plasma frequency and Fermi velocity", "method": {"name": "r²SCAN", "program": "The DFT code and BoltzTraP2 26.3.1", "known_error": "In our tests on 28 metals, its plasma frequencies missed the measured ones by 13% in the median and were mostly too high, most of all in the magnets Fe and FeSn, at 1.7 and 2.6 times the measured."}, "notes": ["BoltzTraP2 interpolated the bands from 210 irreducible k-points. The sums over the Fermi surface are at 300 K, without spin–orbit coupling. The plasma frequency is Drude's, unscreened. All electrons are taken to have one mean free path λ, which isn't calculated. Correlations that make electrons heavier are left out.", "These are the figures of the magnetic order that is given, and can change much with that order."], "caution": "The crystal's structure or ground state is in some doubt; see the notes after the results.", "structure": {"cell": {"a": 4.317, "c": 4.769}, "sites": [["Y", "1a", 0, 0, 0], ["Sc", "2e", 0, 0.5, 0.5], ["Pd", "1c", 0.5, 0.5, 0], ["O", "1b", 0, 0, 0.5]], "relaxed_in": "r²SCAN", "starting_structure": "a calculated one from the Alexandria database"}, "values": {"plasma_frequency_eV": 3.12, "rms_fermi_velocity_1e5_m_per_s": 2.63, "resistivity_times_mean_free_path_1e-16_ohm_m2": 15.0, "lowest_plasma_frequency_eV": 3.01, "highest_plasma_frequency_eV": 3.17, "resistivity_times_mean_free_path_along_best_axis_1e-16_ohm_m2": 14.4, "resistivity_times_mean_free_path_along_worst_axis_1e-16_ohm_m2": 16.4, "spin_polarisation_of_current_percent": 16}, "ground_state": {"method": "r²SCAN", "program": "dft", "energy_above_hull_meV_per_atom": 113, "magnetic_order": "ferromagnetic", "kind_of_order_is_decided_in_this_method": false}, "notes_on_the_results": {"notes": ["The plasma frequency is 3.17 eV in the ab plane and 3.01 along c, with a root mean square of 3.12.", "The resistivity times λ is 14.4 × 10⁻¹⁶ Ω m² in the ab plane and 16.4 along c, with a harmonic mean of 15.0.", "The mean plasma frequency is 2.37 eV for the majority spin and 2.02 eV for the minority spin, which add in squares. In these sums the two spins have 0.49 and 0.46 states per eV and atom, with root-mean-square velocities of 2.79 and 2.45 × 10⁵ m/s. With one relaxation time, the current's spin polarisation is 16%, in favour of the majority spin.", "The remaining notes are on the crystal's structure and ground state.", "The magnetic order is undecided, since the lowest states are too close to rank with confidence. DFT often gives a metal weak moments that the real one lacks, so this one's may not be real."]}, "run_times": {"this_property": ["r²SCAN single point with band energies (5 atoms, 896 k-points, bands at 90 k-points, spin-polarised): 13 s on 4 vCPUs (AMD EPYC).", "r²SCAN single point with band energies, 2 runs (5 atoms, 896 k-points, spin-polarised): 5 s (bands at 320 k-points) and 11 s (bands at 210 k-points) on 16 vCPUs.", "BoltzTraP2, band interpolation and Boltzmann transport, 2 runs (5 atoms): 6 s (9 bands, 90 irreducible k-points) and 9 s (10 bands, 210 irreducible k-points) on 4 vCPUs (Intel Xeon).", "Together these used 6.1 vCPU-minutes."]}}